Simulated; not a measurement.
{"formula": "C5H4O4", "space_group": "Cmcm", "property": "dielectric response", "method": {"name": "r²SCAN perturbation theory for the field, and r²SCAN+rVV10 finite displacements for the vibrations, at 0 K", "program": "dft", "known_error": "In our tests against measurements, in r²SCAN, electronic permittivities of main-group and closed-shell compounds were typically 4% too high (65 crystals), and static ones under 20 were 4% off (85, mostly measured at room temperature), but no tested crystal was molecular or hydrogen-bonded."}, "notes": ["Harmonic stretches of bonds to H lie several per cent above the real ones.", "Any group that turns in the real crystal, and would add to the static permittivity, is held here in one orientation.", "The indices and the reflectance, at normal incidence, hold well below the gap and above the vibrations, and the polarisability is by Clausius and Mossotti's relation. A single permittivity is a mean over directions, and the single index and the reflectance follow from the mean electronic permittivity. The principal indices are listed lowest first, and the birefringence is their spread.", "Tensors have x along a and y in the plane of a and b, and a Born tensor is that of the atom at its site's listed position, with a row for each direction of the field. An element's sites are numbered in the structure's order.", "The listed frequencies are harmonic, at Γ and transverse, with each degenerate set given once. Stability away from Γ wasn't calculated.", "The remaining notes are on the crystal's structure and ground state.", "In a crystal of molecules, the gap in r²SCAN+rVV10 was typically 35 to 45% narrower than by G₀W₀ in our tests."], "caution": "Some of these results are doubtful; see the notes after them.", "values": {"static_permittivity": 3.16, "electronic_permittivity": 2.46, "ionic_permittivity": 0.7, "refractive_index": 1.57, "principal_refractive_indices": [1.448, 1.595, 1.658], "birefringence": 0.21, "reflectance_below_the_gap": 0.049, "electronic_polarisability_Å3_per_formula_unit": 9.95, "static_permittivity_tensor": [[3.6, 0, 0], [0, 2.98, 0], [0, 0, 2.91]], "electronic_permittivity_tensor": [[2.75, 0, 0], [0, 2.54, 0], [0, 0, 2.1]], "born_charges_e": [{"site": "C1", "mean": -0.78, "tensor": [[-0.78, 0, 0], [0, -1.56, 0], [0, 0, -0.02]]}, {"site": "C2", "mean": 0.21, "tensor": [[-0.03, 0, 0], [0, 0.62, 0.37], [0, -0.07, 0.04]]}, {"site": "C3", "mean": 1.5, "tensor": [[2.33, 0.58, 0], [-0.3, 1.65, 0], [0, 0, 0.52]]}, {"site": "H", "mean": 0.12, "tensor": [[0.16, 0.05, -0.08], [0.05, 0.08, 0.03], [-0.03, 0.01, 0.13]]}, {"site": "O1", "mean": -0.53, "tensor": [[-0.37, -0.63, 0], [0.17, -0.97, 0], [0, 0, -0.25]]}, {"site": "O2", "mean": -1.04, "tensor": [[-1.87, -0.28, 0], [-0.04, -0.69, 0], [0, 0, -0.55]]}], "infrared_active_frequencies_cm-1": [62, 93, 142, 240, 244, 353, 531, 594, 651, 679, 711, 788, 841, 845, 918, 996, 1029, 1083, 1107, 1162, 1295, 1369, 1458, 1491, 1811, 1837, 3125, 3128, 3240], "permittivity_that_each_adds": [0.19, 0.15, 0.04, 0.01, 0.07, 0.05, 0.02, 0.01, 0.01, 0.0, 0.0, 0.0, 0.0, 0.01, 0.0, 0.0, 0.01, 0.0, 0.0, 0.05, 0.0, 0.02, 0.0, 0.0, 0.05, 0.0, 0.0, 0.0, 0.0], "other_optical_frequencies_cm-1": [5, 68, 78, 79, 95, 113, 132, 157, 218, 220, 221, 268, 270, 307, 362, 540, 587, 659, 678, 691, 705, 725, 794, 841, 851, 896, 993, 1025, 1026, 1051, 1078, 1123, 1159, 1201, 1203, 1288, 1380, 1460, 1491, 1812, 1851, 3127, 3131, 3226, 3229, 3238], "highest_polar_longitudinal_frequency_cm-1": 3243}, "structure": {"cell": {"a": 9.674, "b": 8.931, "c": 5.89}, "sites": [["C", "4c", 0, 0.1846, 0.25], ["C", "8f", 0, 0.3357, 0.126], ["C", "8g", 0.1209, 0.0881, 0.25], ["H", "16h", 0.0955, 0.3582, 0.0364], ["O", "8g", 0.076, 0.9405, 0.25], ["O", "8g", 0.2428, 0.1114, 0.25]], "relaxed_in": "r²SCAN+rVV10", "starting_structure": "a measured one from the Crystallography Open Database"}, "ground_state": {"method": "r²SCAN+rVV10", "program": "dft", "energy_above_hull_meV_per_atom": 450, "magnetic_order": "none"}, "notes_on_the_results": {"notes": ["Of the 0.70 that the ions add to the mean permittivity, 0.19 comes from the vibration at 62 cm⁻¹ (kinetic energy 72% O and 25% C), 0.15 from that at 93 cm⁻¹ (53% C, 33% O and 14% H) and 0.07 from that at 244 cm⁻¹ (61% C and 31% O). The polar vibrations' mean frequency, weighted by what each adds and taken over inverse squares, is 99 cm⁻¹.", "The lowest optical vibration's kinetic energy is 77% O and 20% C, and the highest one's 89% H and 11% C.", "The lowest frequency is too near zero to tell whether the crystal would distort, since for such a vibration a real one under 20 cm⁻¹ can't be told from an imaginary one.", "The structure's symmetry forbids piezoelectricity.", "The remaining notes are on the crystal's structure and ground state.", "Its volume ends 6% smaller than in the measured structure from which it began. The calculation leaves out thermal and zero-point expansion."]}, "run_times": {"this_property": ["r²SCAN+rVV10 finite-difference Γ-point phonons with their ground state (26 atoms, 36 k-points): 7.0 min on 16 vCPUs (Intel Xeon).", "r²SCAN DFPT permittivity and Born charges with their ground state (26 atoms, 36 k-points): 88 s on 16 vCPUs (Intel Xeon).", "Together these used 2.3 vCPU-hours."]}}